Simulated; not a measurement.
{"formula": "TiV5Pt2", "space_group": "P-4m2", "property": "electric field gradients and quadrupole couplings", "method": {"name": "r²SCAN", "program": "our DFT code", "known_error": "In our tests on 74 crystals, none a known magnet or with a U, 83 quadrupole couplings lay typically 10% from the measured ones, but small ones can be far off, and in four salts with nearly degenerate d orbitals Fe's Mössbauer splittings were mostly 1.6 to 3 times too large."}, "notes": ["The gradients are for atoms at rest. Vzz is the tensor's principal value of largest size. A coupling is the size of eQVzz/h, for the isotope's tabulated quadrupole moment Q (Stone, IAEA, INDC(NDS)-0833, 2021). A site's number counts its element's sites in the structure's order. The gradients are calculated with harder PAW data than usual, which can change the gradients at elements other than Pt by about a tenth.", "Spin–orbit coupling is left out, which can move the gradients at and beside Pt. In our tests it moved some heavy elements' by next to nothing, and Bi's in Bi₂Se₃ by over half.", "The gradient at Pt is what is left of large parts that cancel. In our repeats of gradients over 0.3 × 10²¹ V/m² that passed our other checks, our DFT code's and VASP's sizes differed by over a quarter at 3 of 36 sites of Pd and 12 of 55 of Pt.", "The gradients are those of the magnetic state, whose order, uneven filling of the orbitals or slight distortion can give a site a gradient or an asymmetry that the structure's symmetry forbids. Where it makes a site's atoms differ, the largest is given. An NQR line leaves out the hyperfine field of that order, which would split it."], "caution": "Some of these results are doubtful; see the notes after them.", "values": {"sites": {"Ti": {"Vzz_1e21_V_per_m2": 2.98, "asymmetry": 0.0, "isotope": "49Ti", "quadrupole_coupling_size_MHz": 17.8, "highest_NQR_line_MHz": 3.82}, "V1": {"Vzz_1e21_V_per_m2": 3.02, "asymmetry": 0.0, "isotope": "51V", "quadrupole_coupling_size_MHz": 3.8, "highest_NQR_line_MHz": 0.813}, "V2": {"Vzz_1e21_V_per_m2": -0.65, "asymmetry": 0.65, "isotope": "51V", "quadrupole_coupling_size_MHz": 0.816, "highest_NQR_line_MHz": 0.167}}}, "structure": {"cell": {"a": 4.813, "c": 4.846}, "sites": [["Ti", "1a", 0, 0, 0], ["V", "1d", 0, 0, 0.5], ["V", "4k", 0.2504, 0.5, 0.2552], ["Pt", "2g", 0, 0.5, 0.7541]], "relaxed_in": "r²SCAN", "starting_structure": "a calculated one from the Open Quantum Materials Database"}, "ground_state": {"method": "r²SCAN", "program": "our DFT code", "energy_above_hull_meV_per_atom": 16, "magnetic_order": "antiferromagnetic", "kind_of_order_is_decided_in_this_method": false}, "notes_on_the_results": {"notes": ["By Löwdin's projections, Pt's d orbitals hold 8.78 electrons, and dxy + dx²−y² − (dxz + dyz)/2 − dz² is +0.01, with z along the axis of Vzz. These counts move charge from anions to cations, so they compare only between sites with like neighbours, and to about 0.03 electron. A positive imbalance makes Vzz more positive, but uneven p orbitals, which aren't counted, often outweigh it.", "At Ti, V1 and V2, a coarser mesh of k-points may change the gradient by up to a quarter, or by 0.04 × 10²¹ V/m² where it is small.", "The remaining notes are on the crystal's structure and ground state.", "The magnetic order is undecided, since the lowest states are too close to rank with confidence. DFT often gives a metal weak moments that the real one lacks, so this one's may not be real."]}, "run_times": {"this_property": ["Our DFT code, r²SCAN single point with electric field gradients, 2 runs (16 atoms, spin-polarised, 800 eV cutoff): 2.1 min (400 k-points) and 5.8 min (10×10×10 k-mesh) on 16 vCPUs (AMD EPYC).", "Our DFT code, r²SCAN single point (16 atoms, 400 k-points, spin-polarised): 66 s on 16 vCPUs (AMD EPYC).", "Together these used 2.4 vCPU-hours."]}}